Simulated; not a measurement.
{"formula": "ZnIn6Sn", "space_group": "C2/m", "property": "Mössbauer parameters", "of": {"nucleus": "119Sn"}, "method": {"name": "r²SCAN", "program": "dft", "known_error": "In our tests its isomer shifts missed 27 measured ones by 0.12 mm/s on average, and its splittings were typically a quarter off, and too large for tin(II)."}, "notes": ["The parameters are for atoms at rest. Velocities are for the γ ray of 23.87 keV. The splitting has the sign of eQVzz, for the excited level's tabulated quadrupole moment Q of −132 mb (Stone, IAEA, INDC(NDS)-0833, 2021).", "The isomer shift is against CaSnO₃ or SnO₂, from the density at the nucleus by a straight line that is fitted to the measured shifts of 27 sites. How well it ranks similar crystals hasn't been tested.", "Spin–orbit coupling is left out, which can move the gradients at and beside In and Sn. In our tests it moved some heavy elements' by next to nothing, and Bi's in Bi₂Se₃ by over half.", "The remaining notes are on the crystal's structure and ground state.", "r²SCAN puts grey tin, the reference for Sn, about 0.1 eV per atom too far below white tin, the metal (against the real difference in Mehl et al., arXiv:2010.07168). So a metal's formation energy can be about 0.1 eV too high for each Sn atom, as our fit to measured intermetallics also finds, with a wide scatter. That changes its energy above the hull only where elemental Sn is a competing phase."], "values": {"sites": {"Sn": {"isomer_shift_mm_per_s": 2.77, "quadrupole_splitting_mm_per_s": 0.52, "Vzz_1e21_V_per_m2": -6.05, "asymmetry": 0.48, "Vzz_axis": "along c (towards a neighbouring Zn)"}}}, "structure": {"cell": {"a": 7.216, "b": 10.721, "c": 6.095, "beta": 120.19}, "sites": [["Zn", "2a", 0, 0, 0], ["In", "4i", 0.4809, 0, 0.2352], ["In", "8j", 0.2328, 0.2384, 0.2441], ["Sn", "2c", 0, 0, 0.5]], "relaxed_in": "r²SCAN", "starting_structure": "a calculated one from the Alexandria database"}, "ground_state": {"method": "r²SCAN", "program": "dft", "energy_above_hull_meV_per_atom": 82, "magnetic_order": "none"}, "notes_on_the_results": {"notes": ["At Sn, a coarser mesh of k-points changes the quadrupole splitting by 0.03 mm/s.", "By Löwdin's projections, Sn's valence shell holds 1.65 s and 2.47 p electrons, of which the p orbital along the axis of Vzz holds 0.99 electrons, and the two across it 0.74 each on average. These counts move charge from anions to cations, so they compare only between sites with like neighbours, and to about 0.03 electron. In our tests such counts followed large changes of a gradient, but not always those of about 10%. In a few test crystals an s electron was worth about +3.6 mm/s of shift, and a p electron −0.4."]}, "run_times": {"this_property": ["r²SCAN single point with electric field gradients, 2 runs (8 atoms): 17 s (972 k-points) and 33 s (2,028 k-points) on 16 vCPUs (AMD EPYC).", "r²SCAN single point (8 atoms, 8×8×8 k-mesh): 16 s on 16 vCPUs (AMD EPYC).", "Together these used 18 vCPU-minutes."]}}